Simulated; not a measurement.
{"formula": "Ca2Ir2InGe3", "space_group": "Cm", "property": "optical response and colour of a metal", "method": {"name": "r²SCAN", "program": "dft", "known_error": "In our tests on 21 metals, its reflectance near 633 nm missed the measured one by 4 percentage points in the median, but by 19 to 28 in copper, TiN and AuAl₂, and in an earlier test by 38 in VN."}, "notes": ["The spectrum is that of independent particles, without local fields or spin–orbit coupling. The free electrons' damping isn't calculated, but taken as 0.1 eV. The transitions between bands are smeared by 0.1 eV, and their lifetimes, which would smooth peaks and dips, are left out.", "A reflectance is a flat surface's at normal incidence, and the colour is that of its mirror reflection in daylight. They and ε are means over polarisations. The film is free-standing and has that mean ε, and the sunlight is AM1.5G. The sphere is far smaller than the wavelength, and a value for a range is a mean over photon energy.", "The lowest plasmon is taken as the first energy at which ε₁ rises through zero with an ε₂ under 2, or under 5 if that zero is sharp. The strongest peak of energy loss can lie far higher. Over 8 eV ε₁ often grazes zero, so the plasmon can be many eV wide, and another zero could have counted. Its energy hasn't been tested against measurement."], "structure": {"cell": {"a": 10.656, "b": 4.165, "c": 7.106, "beta": 90.57}, "sites": [["Ca", "2a", 0, 0, 0], ["Ca", "2a", 0.1388, 0, 0.5314], ["Ir", "2a", 0.2744, 0, 0.0163], ["Ir", "2a", 0.8543, 0, 0.5462], ["In", "2a", 0.436, 0, 0.3187], ["Ge", "2a", 0.4106, 0, 0.7226], ["Ge", "2a", 0.7148, 0, 0.8351], ["Ge", "2a", 0.7305, 0, 0.2314]], "relaxed_in": "r²SCAN", "starting_structure": "a calculated one from the Open Quantum Materials Database"}, "values": {"unscreened_plasma_energy_of_free_electrons_eV": 4.12, "least_unscreened_plasma_energy_over_polarisations_eV": 3.25, "polarisation_of_plasmon_and_onset": "in the direction in which the crystal conducts best", "lowest_plasmon_eV": 15.97, "interband_onset_eV": null, "reflectance_percent": {"450 nm": 41, "550 nm": 45, "633 nm": 49, "650 nm": 50}, "permittivity_at_633_nm": {"ε1": -0.66, "ε2": 14}, "interband_ε2": {"0.5 eV": 55, "0.75 eV": 34, "1 eV": 28, "1.25 eV": 22, "1.5 eV": 18, "2 eV": 14, "3 eV": 11, "5 eV": 8.0}, "plasmonic_quality_−ε1/ε2_at_633_nm": 0.05, "colour_CIELAB": {"L*": 73, "a*": 2, "b*": 5, "C*": 5}, "sunlight_absorbed_by_an_opaque_piece_percent": 46, "daylight_through_a_10_nm_film_percent": 34, "width_of_hyperbolic_range_eV": 0.0, "absorption_of_a_small_sphere_in_water_um2_per_um3": {"400 to 700 nm": 19, "700 to 1350 nm": 6.5}, "mean_interband_ε2_from_800_to_2500_nm": 30}, "ground_state": {"method": "r²SCAN", "program": "dft", "energy_above_hull_meV_per_atom": 73, "magnetic_order": "none"}, "notes_on_the_results": {"notes": ["The free electrons' plasma energy is 4.12 eV (5.4 along b, 3.4 at 12° from a and 3.2 at 12° from c). The plasmon is given for light polarised in the direction in which the crystal conducts best. That polarisation's ε₁ first rises through zero at 2.37 eV, but with an ε₂ of 11 that is too damped to count as a plasmon. The lowest zero that is sharp, or has little loss, is the plasmon at 15.97 eV.", "For light polarised in the direction in which the crystal conducts best, the ε₂ of the transitions between bands is already over 1 at 0.3 eV, the lowest energy that is looked at, so no onset is given. A clear window, in which it stays under 1 just above the plasmon, is looked for only where the plasmon lies under 5 eV.", "At 633 nm, by axis, ε is −2.9 + 13i along b, −1.5 + 15i nearly perpendicular to the ab plane and 2.4 + 14i at 4° from a. Depending on the polarisation, the reflectance runs from 45 to 51%, a contrast of 6 points.", "The absorption of a small sphere of it in water has no strong, clear peak between 0.5 and 5 eV, but rises to 53 μm² per μm³ by 5 eV. The sphere's plasmon needs ε₁ near −3.5 and a small ε₂.", "From 3.87 eV to 6.48 eV, ε₁ is negative for one polarisation and positive for another, and that is the widest of several such stretches. But to count as hyperbolic it has to be larger in size than ε₂ in both, and no such range is 0.05 eV wide. Within that stretch it comes nearest at 5.31 eV, where ε is −1.8 + 7.5i along c and 1.6 + 6.4i along a."]}, "run_times": {"this_property": ["r²SCAN single point with independent-particle optics (8 atoms, 384 k-points, 122 bands, k·p interpolation between the k-points): 2.7 min on 4 vCPUs (AMD EPYC)."]}}